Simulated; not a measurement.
{"material": "amorphous SiO₂/largely crystalline HfO₂ with an oxide layer of 75% Ca and 25% W", "family": "dipole layers between amorphous silica and largely crystalline hafnia", "design": {"dopant": "W", "codopant": "Ca", "share": 75}, "added_cations_1e14_per_cm2": {"Ca": 5.44, "W": 1.81}, "method": "Learned potentials made this structure. NEP89 quenched the two films, and PET-MAD relaxed them, and then, with every mass set to 25 u, melted the middle of the stack at 5000 K, held it at 3200 K for 4.5 ps, cooled it to 1400 K in 9 ps and then to 100 K, and relaxed it. r²SCAN at 500 eV (PAW, Γ point, dipole correction) then relaxed it for up to 12 steps, towards 0.12 eV/Å. Atoms tagged 0 stayed where the potentials put them, and those tagged 2 moved as one body. The undoped stacks' and crystalline oxides' values were calculated beforehand in the DFT code, with the same PAW files. A threshold shift is the vacuum step of a blank, which is the same stack with a layer of HfO₂, less this stack's.", "check_against_measurements": "This method missed its check: for six elements, differences between mean shifts were 0.32 V off, where 0.25 was allowed and predicting no change gives 0.44. That supports a large change's direction, and not its size. The other quantities are unchecked. No measured shift was compared for Ca. No measured shift was compared for W.", "limits": "There is no silicon channel, gate metal or fixed charge, and the layer was put at the interface by hand. The potentials have no explicit long-range electrostatics. PET-MAD's energies favour large dipoles more than r²SCAN's do, so it probably exaggerates differences between layers. The slab's free faces can set its gap. The melt's height is fixed by an assumed volume for each oxide, which the added thickness mostly repeats.", "note": "This is one small glass. Its step scatters from glass to glass by 0.6 to 1.2 V, depending on the layer, so only the mean of many is a prediction. A state's shares are as the DFT code divides it among the atoms, and another division would give other shares.", "zero_of_the_shifts": "The blank only adds HfO₂ to HfO₂, which should shift nothing, yet its vacuum step lies 0.26 ± 0.05 V from that of the stack with no layer, for an unknown cause. So the zero of these shifts is unsure by about that much, and those from the blank were mostly more negative than the measured ones.", "threshold_shift_of_all_cells_V": {"mean": -0.67, "standard_error": 0.084, "cells": 128, "mean_from_the_stack_with_no_layer": -0.406}, "r2SCAN": {"vacuum_step_hafnia_less_silica_eV": -1.199, "slab_gap_eV": 3.735, "highest_filled_state_shares": {"O": 0.94, "Si": 0.03, "Hf": 0.01, "Ca": 0.02, "W": 0.0}, "lowest_empty_state_shares": {"O": 0.38, "Si": 0.0, "Hf": 0.07, "Ca": 0.03, "W": 0.52}, "threshold_shift_V": 0.172, "largest_force_left_eV_per_angstrom": 0.106, "dopants": {"Ca": {"effective_coordination_number": 4.74, "oxygen_bond_angstrom": 2.344, "share_of_its_oxygens_on_Si": 0.32, "share_of_its_oxygens_on_Hf": 0.6}, "W": {"effective_coordination_number": 4.73, "oxygen_bond_angstrom": 1.847, "share_of_its_oxygens_on_Si": 0.0, "share_of_its_oxygens_on_Hf": 0.6}}, "Si_O_Si_bridges": 45, "oxygens_on_one_Si": 6, "O_O_bonds": 0}, "structure_from_the_learned_potentials": {"cell_angstrom": [10.5, 10.5, 29.0], "elements": "O Si O Si O O O O O O Si O Si O O O O Si O Si O O O Si O O Si O O O O Si Si Si O O Si O Si O O O O O O O Si Si Si O Si O Si Si O Si O O O O Si O Si Si O O O O O O Si O O Hf O O O O O O O Hf O O Hf O O Hf Hf Hf Hf O O O O O Hf O O O O O Hf O Hf Hf Hf O Hf O Hf Hf O O O Hf O Hf Hf O O O O Hf O O O O O O Hf O O Hf O O Hf O O Hf Hf O O O Ca Ca O O W O W O O O O Ca O Ca O Ca Ca O O O", "tags": "10001100010110110101101110011001111100011100111000100111100001000000010011211212221112221112221121211221212112211211211221221222211222112112221111111111111111111111", "positions_angstrom": [[9.059, 2.321, 10.946], [8.499, 0.38, 6.457], [6.005, 5.307, 8.049], [9.253, 5.872, 6.992], [4.522, 1.167, 12.018], [6.87, 3.699, 10.064], [2.183, 1.842, 8.238], [8.112, 10.235, 7.9], [0.698, 2.908, 6.317], [6.217, 8.928, 9.221], [9.8, 2.844, 7.164], [9.614, 5.673, 10.54], [1.037, 2.264, 9.291], [5.594, 0.103, 7.431], [1.566, 3.756, 9.731], [6.87, 1.959, 12.142], [1.512, 9.627, 7.906], [6.26, 8.309, 10.712], [10.091, 1.973, 8.501], [9.049, 7.122, 9.916], [4.272, 4.014, 9.56], [7.318, 10.379, 5.445], [6.366, 0.912, 9.851], [2.958, 4.248, 10.436], [6.336, 9.641, 11.71], [7.854, 5.862, 6.16], [1.434, 7.113, 6.143], [10.373, 0.998, 13.005], [2.739, 8.417, 9.889], [1.994, 0.681, 5.877], [9.397, 4.352, 7.53], [0.997, 7.288, 13.337], [10.393, 2.118, 11.891], [9.722, 4.988, 11.993], [0.241, 8.67, 13.544], [4.849, 7.545, 11.153], [5.011, 2.874, 6.242], [5.503, 6.865, 5.942], [4.252, 7.87, 5.95], [7.522, 7.286, 10.635], [2.182, 7.667, 12.234], [0.94, 1.47, 10.718], [9.069, 6.907, 8.255], [4.816, 9.271, 5.234], [9.944, 8.343, 10.351], [2.845, 5.84, 10.632], [3.916, 2.447, 12.884], [2.5, 8.381, 8.298], [2.096, 2.129, 6.633], [8.59, 2.023, 6.434], [3.238, 7.339, 11.022], [5.71, 4.23, 5.661], [5.738, 3.947, 8.925], [7.698, 3.104, 11.334], [4.907, 3.266, 13.925], [6.014, 0.734, 11.464], [10.322, 6.108, 13.034], [1.685, 7.072, 7.762], [0.053, 6.23, 6.024], [9.991, 10.393, 6.151], [1.025, 9.971, 6.376], [3.239, 3.499, 11.832], [6.66, 10.376, 8.612], [6.28, 5.552, 6.448], [3.852, 8.416, 7.416], [5.303, 1.534, 5.36], [3.381, 3.003, 6.208], [5.571, 2.79, 7.786], [1.128, 8.597, 5.548], [2.743, 2.115, 13.96], [5.718, 0.02, 5.807], [2.946, 6.941, 5.457], [1.68, 6.624, 14.639], [8.214, 9.516, 18.009], [6.464, 9.11, 21.946], [10.478, 5.75, 17.798], [5.14, 8.348, 16.644], [6.462, 3.864, 21.948], [6.215, 3.338, 16.649], [8.215, 3.538, 23.759], [8.214, 8.789, 23.759], [4.712, 4.978, 22.241], [6.053, 5.576, 17.897], [1.166, 5.132, 20.064], [10.074, 6.521, 19.605], [9.963, 9.112, 21.943], [1.221, 1.095, 23.706], [8.213, 10.226, 22.233], [3.176, 7.462, 15.842], [2.953, 1.136, 19.629], [4.803, 4.028, 18.144], [9.966, 1.137, 21.752], [4.715, 1.095, 23.706], [2.961, 3.865, 21.948], [1.237, 4.016, 16.042], [1.535, 8.787, 16.254], [4.715, 10.225, 22.234], [6.179, 0.168, 17.914], [1.212, 3.535, 23.766], [6.807, 7.151, 14.236], [8.245, 5.634, 20.038], [6.464, 6.388, 21.756], [2.963, 7.641, 23.338], [7.373, 2.786, 18.815], [2.963, 2.388, 23.333], [3.041, 3.716, 15.267], [9.964, 2.391, 23.334], [2.993, 4.975, 18.158], [1.13, 4.108, 18.082], [1.209, 8.788, 23.76], [1.213, 4.976, 22.241], [1.2, 9.147, 18.236], [7.686, 8.901, 16.157], [2.966, 1.142, 21.746], [8.119, 0.127, 19.874], [2.973, 6.456, 19.617], [4.709, 3.536, 23.762], [6.399, 6.454, 19.616], [4.776, 9.04, 18.527], [9.967, 3.86, 21.947], [8.206, 1.098, 23.703], [9.592, 8.195, 18.631], [1.22, 6.348, 23.71], [1.212, 10.228, 22.233], [4.626, 7.642, 19.953], [2.968, 6.391, 21.754], [2.962, 9.116, 21.951], [9.963, 6.387, 21.756], [8.215, 6.347, 23.712], [6.814, 8.269, 18.86], [6.377, 1.246, 19.626], [6.462, 1.138, 21.747], [4.715, 8.785, 23.759], [6.464, 7.639, 23.338], [1.606, 2.457, 19.1], [1.283, 10.426, 20.042], [9.964, 7.644, 23.335], [4.745, 5.097, 20.089], [3.07, 10.278, 18.15], [6.462, 2.39, 23.331], [8.215, 4.977, 22.239], [4.714, 6.345, 23.716], [3.764, 2.761, 16.759], [4.647, 2.4, 19.371], [6.205, 4.999, 14.934], [0.621, 9.675, 11.502], [4.309, 8.255, 14.421], [1.325, 7.687, 19.721], [8.098, 3.069, 17.042], [9.74, 3.133, 17.913], [6.123, 8.588, 15.04], [8.405, 4.392, 15.817], [3.12, 7.68, 17.933], [10.134, 10.409, 17.598], [4.759, 10.424, 20.144], [10.062, 1.411, 19.482], [8.202, 4.355, 12.31], [10.233, 5.681, 15.57], [8.172, 1.517, 16.239], [5.499, 1.362, 15.862], [0.027, 10.259, 15.102], [0.224, 3.698, 12.244], [6.165, 10.243, 14.399], [3.976, 5.508, 15.569]]}, "structure_after_r2SCAN": {"cell_angstrom": [10.5, 10.5, 29.0], "elements": "O Si O Si O O O O O O Si O Si O O O O Si O Si O O O Si O O Si O O O O Si Si Si O O Si O Si O O O O O O O Si Si Si O Si O Si Si O Si O O O O Si O Si Si O O O O O O Si O O Hf O O O O O O O Hf O O Hf O O Hf Hf Hf Hf O O O O O Hf O O O O O Hf O Hf Hf Hf O Hf O Hf Hf O O O Hf O Hf Hf O O O O Hf O O O O O O Hf O O Hf O O Hf O O Hf Hf O O O Ca Ca O O W O W O O O O Ca O Ca O Ca Ca O O O", "tags": "10001100010110110101101110011001111100011100111000100111100001000000010011211212221112221112221121211221212112211211211221221222211222112112221111111111111111111111", "positions_angstrom": [[9.057, 2.323, 10.913], [8.499, 0.38, 6.457], [6.005, 5.307, 8.049], [9.253, 5.872, 6.992], [4.544, 1.104, 11.881], [6.833, 3.677, 10.088], [2.183, 1.842, 8.238], [8.112, 10.235, 7.9], [0.698, 2.908, 6.317], [6.213, 8.919, 9.194], [9.8, 2.844, 7.164], [9.583, 5.607, 10.493], [1.034, 2.276, 9.279], [5.594, 0.103, 7.431], [1.544, 3.782, 9.683], [6.91, 1.898, 12.149], [1.512, 9.627, 7.906], [6.273, 8.274, 10.673], [10.091, 1.973, 8.501], [9.054, 7.079, 9.908], [4.256, 4.056, 9.51], [7.318, 10.379, 5.445], [6.426, 0.914, 9.838], [2.942, 4.255, 10.389], [6.398, 9.602, 11.658], [7.854, 5.862, 6.16], [1.434, 7.113, 6.143], [10.347, 0.975, 12.961], [2.763, 8.417, 9.876], [1.994, 0.681, 5.877], [9.397, 4.352, 7.53], [0.985, 7.267, 13.268], [10.386, 2.105, 11.864], [9.702, 4.957, 11.956], [0.219, 8.637, 13.489], [4.861, 7.524, 11.119], [5.011, 2.874, 6.242], [5.503, 6.865, 5.942], [4.252, 7.87, 5.95], [7.525, 7.248, 10.592], [2.179, 7.696, 12.194], [0.946, 1.481, 10.701], [9.069, 6.907, 8.255], [4.816, 9.271, 5.234], [9.973, 8.271, 10.362], [2.83, 5.837, 10.645], [3.926, 2.366, 12.744], [2.5, 8.381, 8.298], [2.096, 2.129, 6.633], [8.59, 2.023, 6.434], [3.248, 7.337, 11.01], [5.71, 4.23, 5.661], [5.738, 3.947, 8.925], [7.69, 3.072, 11.335], [4.93, 3.188, 13.755], [6.068, 0.688, 11.432], [10.298, 6.098, 12.965], [1.685, 7.072, 7.762], [0.053, 6.23, 6.024], [9.991, 10.393, 6.151], [1.025, 9.971, 6.376], [3.209, 3.44, 11.745], [6.66, 10.376, 8.612], [6.28, 5.552, 6.448], [3.852, 8.416, 7.416], [5.303, 1.534, 5.36], [3.381, 3.003, 6.208], [5.571, 2.79, 7.786], [1.128, 8.597, 5.548], [2.78, 1.981, 13.822], [5.718, 0.02, 5.807], [2.946, 6.941, 5.457], [1.711, 6.538, 14.508], [8.31, 9.316, 17.822], [6.58, 8.91, 21.729], [10.55, 5.546, 17.624], [5.255, 8.099, 16.453], [6.578, 3.663, 21.73], [6.304, 3.138, 16.463], [8.331, 3.337, 23.541], [8.33, 8.588, 23.542], [4.828, 4.777, 22.024], [6.169, 5.386, 17.674], [1.274, 4.939, 19.85], [10.177, 6.343, 19.406], [10.079, 8.911, 21.726], [1.337, 0.895, 23.489], [8.329, 10.026, 22.016], [3.262, 7.356, 15.66], [3.073, 0.954, 19.411], [4.897, 3.854, 17.946], [10.082, 0.936, 21.535], [4.831, 0.895, 23.488], [3.076, 3.664, 21.731], [1.311, 3.902, 15.854], [1.633, 8.689, 16.076], [4.83, 10.025, 22.017], [6.292, -0.03, 17.705], [1.327, 3.335, 23.549], [6.839, 7.056, 13.972], [8.355, 5.438, 19.832], [6.579, 6.187, 21.539], [3.079, 7.441, 23.121], [7.516, 2.559, 18.6], [3.078, 2.188, 23.116], [3.106, 3.619, 15.086], [10.08, 2.19, 23.117], [3.091, 4.817, 17.942], [1.233, 3.926, 17.894], [1.325, 8.588, 23.543], [1.329, 4.775, 22.024], [1.29, 8.973, 18.054], [7.767, 8.722, 15.96], [3.082, 0.941, 21.529], [8.223, -0.085, 19.678], [3.077, 6.281, 19.408], [4.825, 3.335, 23.545], [6.515, 6.253, 19.4], [4.887, 8.847, 18.32], [10.082, 3.66, 21.73], [8.322, 0.898, 23.486], [9.71, 8.003, 18.409], [1.335, 6.147, 23.493], [1.328, 10.027, 22.016], [4.742, 7.442, 19.738], [3.084, 6.191, 21.536], [3.078, 8.915, 21.734], [10.079, 6.187, 21.539], [8.331, 6.147, 23.494], [6.928, 8.064, 18.659], [6.492, 1.048, 19.417], [6.577, 0.937, 21.53], [4.83, 8.584, 23.542], [6.58, 7.439, 23.121], [1.714, 2.266, 18.891], [1.401, 10.242, 19.82], [10.08, 7.443, 23.118], [4.858, 4.898, 19.867], [3.2, 10.114, 17.93], [6.577, 2.19, 23.114], [8.331, 4.777, 22.021], [4.829, 6.144, 23.498], [3.82, 2.638, 16.562], [4.768, 2.203, 19.139], [6.288, 4.886, 14.784], [0.602, 9.666, 11.484], [4.366, 8.215, 14.25], [1.428, 7.499, 19.53], [8.203, 2.884, 16.82], [9.855, 2.93, 17.664], [6.205, 8.466, 14.847], [8.465, 4.254, 15.642], [3.203, 7.525, 17.746], [10.208, 10.25, 17.428], [4.875, 10.229, 19.929], [10.161, 1.234, 19.281], [8.188, 4.325, 12.308], [10.297, 5.533, 15.427], [8.301, 1.361, 15.962], [5.527, 1.213, 15.696], [0.015, 10.241, 15.024], [0.213, 3.681, 12.23], [6.248, 10.14, 14.256], [4.046, 5.409, 15.362]]}, "run_times": ["melt and quench of 2 cells with the learned potential PET-MAD, 64 runs (164 atoms): 2,000 to 4,723 s each on 4 vCPUs (AMD EPYC, Intel Xeon).", "r²SCAN relaxation, 128 runs (164 atoms): 108 to 701 s each on 16 vCPUs (AMD EPYC, Intel Xeon).", "HSE06 single point, 4 runs (164 atoms): 412 to 460 s each on 16 vCPUs (AMD EPYC)."]}